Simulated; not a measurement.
{"series": "Si in place of C at the dislocations of 3C-SiC", "what_changes": "the dislocation", "about": "These values are gathered from the members' own records, and the series may have further members that aren't given here. A pair of members is compared in the methods that have both. The methods disagree on it if two put it in opposite orders, each by more than any stated margin, and it's otherwise too close to tell if one is within that margin. Signs are counted likewise. A percentage is null where the mean size is within the margin. Agreement between methods doesn't show that they're right.", "quantities": [{"quantity": "the binding energy at the best place found, with the Fermi level at mid-gap unless a note says otherwise, in eV (positive for attraction)", "methods_and_checks": ["Plane-wave PAW DFT, on periodic arrays of dislocations 1 to 4 nm apart. r²SCAN relaxed the structures, and the other methods are single points. This kind of calculation missed its small check against measurements. In Si, r²SCAN binds neutral O 44% and neutral B 90% more strongly than measured, and neutral Au 53% more weakly, though measurements average over sites. A weaker check of sites, mostly against images of nitride alloys, passed with 9 of 10: in eight cases in GaN, AlN and diamond (four from one experiment) r²SCAN puts the solute on the observed side of the core, as its size alone would, and in GaN it picks the dislocation that gathers more Al, but not the one that gathers more Mg. Binding energies in other hosts, and the charge levels, are unchecked."], "members": [{"member": "90° Shockley partial (C core; double period)", "r²SCAN": 3.1, "HSE06": 3.08, "dielectric-dependent r²SCAN hybrid": 3.15}, {"member": "90° Shockley partial (Si core; double period)", "r²SCAN": 2.34, "HSE06": 2.34, "dielectric-dependent r²SCAN hybrid": 2.4}, {"member": "30° Shockley partial (C core)", "r²SCAN": 2.32, "HSE06": 2.29, "dielectric-dependent r²SCAN hybrid": 2.36}, {"member": "30° Shockley partial (Si core)", "r²SCAN": 1.42, "HSE06": 1.43, "dielectric-dependent r²SCAN hybrid": 1.46}, {"member": "Lomer edge dislocation (C core)", "note": "Its record lists doubts.", "r²SCAN": 2.19, "HSE06": 2.17, "dielectric-dependent r²SCAN hybrid": 2.23}, {"member": "Lomer edge dislocation (Si core)", "note": "Its record lists doubts.", "r²SCAN": 4.36, "HSE06": 4.36, "dielectric-dependent r²SCAN hybrid": 4.46}, {"member": "perfect screw dislocation (glide set)", "r²SCAN": 2.63, "HSE06": 2.58, "dielectric-dependent r²SCAN hybrid": 2.67}], "agreement": {"margin": 0.03, "all methods": {"on_each_member's_sign": {"agree": 7, "disagree": 0}, "on_each_pair's_order": {"agree": 20, "disagree": 0, "too_close_to_tell": 1}}, "HSE06 against r²SCAN": {"on_each_member's_sign": {"agree": 7, "disagree": 0}, "on_each_pair's_order": {"agree": 20, "disagree": 0, "too_close_to_tell": 1}, "mean_difference": -0.0157, "mean_absolute_difference_as_percent_of_the_mean_size": 0.7, "mean_absolute_difference_in_changes_between_members_as_percent_of_their_mean_size": 2.4}, "dielectric-dependent r²SCAN hybrid against r²SCAN": {"on_each_member's_sign": {"agree": 7, "disagree": 0}, "on_each_pair's_order": {"agree": 20, "disagree": 0, "too_close_to_tell": 1}, "mean_difference": 0.0529, "mean_absolute_difference_as_percent_of_the_mean_size": 2.0, "mean_absolute_difference_in_changes_between_members_as_percent_of_their_mean_size": 2.1}}}]}